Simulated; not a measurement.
{"formula": "C8H18BrLiN2O4", "space_group": "Fdd2", "property": "relaxed structure and formation energy", "method": {"name": "r²SCAN+rVV10", "program": "dft", "known_error": "On molecular and organic crystals with hydrogen in our tests, none with a Hubbard U, it put 14 formation energies 0.1 eV per atom below their measured enthalpies, and made volumes 5% too small, on average. Its competing phases and elements may have used one too. Put on one zero, their energies agreed within 0.13 meV per atom in nine of ten, but about one magnetic run in fifty ended in another state."}, "notes": ["The hull is built from a list of measured and predicted phases of these elements, in the same method. Most of those were relaxed by a learned potential and then loosely by DFT, which in a few left the potential's cell as it was.", "The formation energy leaves out zero-point energy, which matters with so much hydrogen, and in our tests those of compounds rich in N–H bonds lay 0.06 to 0.19 eV per atom below their measured enthalpies.", "An organic compound can lie far above the hull and still keep, since its bonds change only over high barriers.", "The groups are judged by their atoms' distances, and leave out bonds to metals.", "A label such as C1 counts that element's sites, in the structure's order.", "Our list of phases has no other structure of this formula, so none was compared.", "The gap in r²SCAN+rVV10 is typically 20 to 30% too narrow, by our tests."], "values": {"formation_energy_eV_per_atom": -0.504, "energy_above_hull_meV_per_atom": 120, "cohesive_energy_eV_per_atom": 4.26, "band_gap_eV": 4.93, "gap_is_direct": true, "least_direct_gap_eV": 4.93, "density_g_per_cm3": 1.52, "volume_Å3_per_atom": 9.41, "magnetic_order": "none", "covalent_groups_of_non_metals_per_formula_unit": {"C4H9NO2": 2}, "dimensions_of_bonding": 3, "is_polar": true, "nearest_neighbours_Å": {"N–H": 1.05, "C–H": 1.09, "C–O": 1.25, "Li–O": 1.9, "H–Br": 2.6}, "neighbours": {"Li": "4 O (2 at 1.90 and 2 at 1.92 Å) [LiO₄ tetrahedron, angles 97 to 119°]", "C1 and C3": "3 H at 1.09 Å and 1 N at 1.49 Å", "C2": "2 H at 1.09 and 1.10 Å (108° apart), 1 N at 1.49 Å and 1 C at 1.52 Å (N–C–C 113°)", "C4": "2 O at 1.25 and 1.26 Å (125° apart) and 1 C at 1.52 Å", "O1 and O2": "1 C at 1.25 to 1.26 Å and 1 Li at 1.90 to 1.92 Å", "N": "1 H at 1.05 Å and 3 C at 1.49 Å", "H1, H3, H4, H5, H6, H7, H8 and H9": "1 C at 1.09 to 1.10 Å", "H2": "1 N at 1.05 Å, facing 1 O at 1.69 Å (N–H···O 165°)", "Br": "2 H at 2.60 Å (82° apart)"}, "lowest_mixture_of_other_formulas": [{"formula": "CH4", "space_group": "I-43m", "share_of_atoms": 0.221, "formation_energy_eV_per_atom": -0.258, "structure_is_from": "the Materials Project"}, {"formula": "NH3·H2O", "space_group": "Pbca", "share_of_atoms": 0.206, "formation_energy_eV_per_atom": -0.675}, {"formula": "NH4Br", "space_group": "P-43m", "share_of_atoms": 0.176, "formation_energy_eV_per_atom": -0.6, "structure_is_from": "the Materials Project"}, {"formula": "C", "share_of_atoms": 0.176}, {"formula": "H2O", "space_group": "R-3", "share_of_atoms": 0.132, "formation_energy_eV_per_atom": -1.067, "structure_is_from": "the Materials Project"}, {"formula": "Li2CO3", "space_group": "C2/c", "share_of_atoms": 0.088, "formation_energy_eV_per_atom": -2.05, "structure_is_from": "the Materials Project"}], "energy_above_that_mixture_meV_per_atom": 120}, "structure": {"cell": {"a": 14.186, "b": 14.751, "c": 12.225}, "sites": [["Li", "8a", 0, 0, 0.001], ["C", "16b", 0.0208, 0.1995, 0.3859], ["C", "16b", 0.0753, 0.2493, 0.041], ["C", "16b", 0.0966, 0.2369, 0.5613], ["C", "16b", 0.1008, 0.1645, 0.1046], ["O", "16b", 0.0555, 0.0931, 0.0894], ["O", "16b", 0.079, 0.4229, 0.417], ["N", "16b", 0.0176, 0.2577, 0.4853], ["H", "16b", 0.0099, 0.1295, 0.4112], ["H", "16b", 0.0296, 0.325, 0.4603], ["H", "16b", 0.0355, 0.2785, 0.8312], ["H", "16b", 0.0752, 0.3097, 0.0925], ["H", "16b", 0.0892, 0.2081, 0.3475], ["H", "16b", 0.0902, 0.1665, 0.5871], ["H", "16b", 0.0922, 0.2822, 0.6313], ["H", "16b", 0.0877, 0.4985, 0.7674], ["H", "16b", 0.12, 0.0079, 0.7284], ["Br", "8a", 0, 0, 0.5676]], "relaxed_in": "r²SCAN+rVV10", "before_relaxation": {"source": "a measured one from the Crystallography Open Database", "space_group": "Fdd2", "cell": {"a": 14.091, "b": 14.903, "c": 12.543}, "sites": [["Li", "8a", 0, 0, 0], ["C", "16b", 0.019, 0.2007, 0.3897], ["C", "16b", 0.0781, 0.2481, 0.041], ["C", "16b", 0.0952, 0.2365, 0.5612], ["C", "16b", 0.1018, 0.164, 0.1046], ["O", "16b", 0.057, 0.0936, 0.0866], ["O", "16b", 0.0806, 0.4227, 0.4193], ["N", "16b", 0.0163, 0.2584, 0.4873], ["H", "16b", 0.0088, 0.1379, 0.4099], ["H", "16b", 0.0243, 0.3176, 0.4655], ["H", "16b", 0.0309, 0.2804, 0.8402], ["H", "16b", 0.0782, 0.3006, 0.0895], ["H", "16b", 0.081, 0.2067, 0.355], ["H", "16b", 0.0909, 0.1733, 0.5823], ["H", "16b", 0.0908, 0.2745, 0.6248], ["H", "16b", 0.094, 0.4972, 0.7755], ["H", "16b", 0.1221, 0.0079, 0.7365], ["Br", "8a", 0, 0, 0.5663]]}}, "measured": ["Measured at 100 K: a = 14.091 Å, b = 14.903 Å and c = 12.543 Å (Journal of the American Chemical Society, 2011; COD 4106285). The relaxed volume is 2.9% smaller. In the measured cell, the relaxed fractional coordinates put every atom but H within 0.06 Å of its measured place, and every H within 0.15 Å. A measured place of H is often rough, above all where it was found with X-rays, which hardly see H and put it too near the atom that it is bonded to."], "notes_on_the_results": {"notes": ["DFT reaches this structure both by itself and after a learned potential has taken the relaxation's first steps. No distortion of lower symmetry was looked for, except any that an order of spins or orbitals brings, so the crystal may be unstable against one.", "The formation energy is relative to bcc Li, graphite, O₂ molecules, N₂ molecules, H₂ molecules and solid Br₂.", "No moments survive from a start with parallel spins.", "The band gap is direct, at Γ."]}, "run_times": {"relaxation_and_ground_state": ["The learned potential PET-MAD, first guess at the structure, which DFT may not use (68 atoms): 21 s on 4 vCPUs (Intel Xeon).", "r²SCAN+rVV10 single point, 2 runs (68 atoms, 16 k-points, spin-polarised): 20 to 21 s each on 16 vCPUs (AMD EPYC).", "r²SCAN+rVV10 relaxation, 3 runs (68 atoms): from 21 s (16 k-points, 8 steps) to 44 s (16 k-points, 12 steps) on 16 vCPUs (AMD EPYC), summing to 94 s.", "r²SCAN+rVV10 single point with band energies, 3 runs (68 atoms, 16 k-points): from 16 s (bands at 12 k-points) to 40 s (bands at 49 k-points) on 16 vCPUs (AMD EPYC), summing to 80 s.", "Together these used 59 vCPU-minutes."]}}